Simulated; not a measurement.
{"formula": "CuI", "space_group": "F-43m", "property": "sound speeds, the Debye temperature, and rough estimates of the thermal conductivity", "method": {"name": "Christoffel's equation for sound, starting from the crystal as relaxed in r²SCAN", "program": "VASP 6.6.1", "run_in": "r²SCAN", "by_quantity": ["Debye temperature, longitudinal speed of sound, transverse speed of sound: r²SCAN, from the elastic constants"], "in_general": "The elastic constants, from strained cells in the ground state's own method, give the speeds and the Debye temperature. Cahill's model gives the conductivity of a glass, and Slack's formula a rough one for the crystal, with no scattering calculated and the anharmonicity guessed from Poisson's ratio. In our test on 51 measured crystals, with r²SCAN's elastic constants, Slack's was typically off by a factor of 2.6, either way. The ground state's own program gives the stresses. Our own scripts fit the elastic constants to them, and apply the published formulas."}, "structure": {"cell": {"a": 6.02}, "sites": [["Cu", "4a", 0, 0, 0], ["I", "4c", 0.25, 0.25, 0.25]], "relaxed_in": "r²SCAN", "starting_structure": "a measured one from the Crystallography Open Database"}, "values": {"longitudinal_sound_speed_of_a_polycrystal_in_km/s": 3.36, "shear_sound_speed_of_a_polycrystal_in_km/s": 1.68, "Debye_mean_of_the_sound_speeds_in_km/s": 1.86, "highest_sound_speed_in_any_direction_in_km/s": 3.61, "lowest_sound_speed_in_any_direction_in_km/s": 1.26, "acoustic_impedance_of_a_polycrystal_in_MRayl": 19.5, "Debye_temperature_from_the_elastic_constants_in_K": 184, "least_lattice_thermal_conductivity_at_300_K_by_Cahill's_model_in_W/(m_K)": 0.4, "lattice_thermal_conductivity_at_300_K_by_Slack's_formula_in_W/(m_K)": 2.8}, "notes_on_the_results": {"notes": ["Sound, from the elastic constants by VASP's r²SCAN: in a polycrystal 3.36 km/s lengthwise and 1.68 in shear, from a bulk modulus of 43.5 GPa, a shear modulus of 16.3 GPa and a density of 5.80 g/cm³. Its acoustic impedance is 19.5 MRayl.", "The three waves' speeds in km/s are 3.10, 2.03 and 2.03 along a. Over all directions they range from 1.26 to 3.61.", "Debye temperature: 184 K, from a mean speed of 1.86 km/s, which is over the single crystal's directions and weights the slowest waves most.", "Cahill's model gives 0.40 W/(m K) at 300 K for the conductivity that its lattice would have as a glass, which is roughly the least that it could have.", "Slack's formula gives 2.8 W/(m K) at 300 K, for 2 atoms in the primitive cell and a Grüneisen parameter of 2.00, which is only guessed from Poisson's ratio, 0.33. No scattering of phonons was calculated."]}, "run_times": {"this_calculation": ["The learned potential PET-OMat, finite-difference Hessian to precondition DFT's relaxation, 2 runs (2 atoms): 9 s each on 4 vCPUs (AMD EPYC).", "VASP, r²SCAN relaxation in a fixed cell for the elastic constants, 2 runs (2 atoms, 7×7×7 k-mesh, 2 steps): 82 to 86 s each on 4 vCPUs (AMD EPYC).", "Together these used 12 vCPU-minutes."]}}